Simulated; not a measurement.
{"formula": "SrP2", "space_group": "P2_1/c", "property": "band gap", "method": {"name": "HSE06, without phonons or spin–orbit coupling, but for the values that name the coupling", "program": "dft", "known_error": "In our tests on 150 semiconductors to which it gave 1 to 4 eV, HSE06 missed the measured gap by 0.3 eV on average, and was up to about 1 eV too narrow in ionic ones."}, "notes": ["HSE06's band edges were sought on its k-mesh, at points where the ground state's bands lie at or near their edges, and where its own levels pointed to a narrower gap. So a place that symmetry doesn't fix is usually taken from those bands, and is only rough.", "Coordinates of k are in the reciprocal axes of the conventional cell."], "structure": {"cell": {"a": 6.153, "b": 11.945, "c": 7.502, "beta": 126.83}, "sites": [["Sr", "2a", 0, 0, 0], ["Sr", "4e", 0.2907, 0.1667, 0.687], ["P", "4e", 0.1607, 0.6932, 0.3324], ["P", "4e", 0.2915, 0.6318, 0.9346], ["P", "4e", 0.4307, 0.6017, 0.2829]], "relaxed_in": "r²SCAN", "starting_structure": "a calculated one from the Materials Project"}, "values": {"band_gap_eV": 1.44, "gap_type": "indirect", "valence_top_at": "near k = (0.31, 0, 0.15)", "conduction_bottom_at": "Γ", "least_direct_gap_eV": 1.7, "least_direct_gap_at": "near k = (0, 0.11, 0)", "band_gap_with_spin_orbit_eV": 1.43}, "measured": ["Measured: band gap 1.3 eV (UV-vis spectroscopy).", "Measured: smallest direct gap 1.5 eV (UV-vis spectroscopy)."], "ground_state": {"method": "r²SCAN", "program": "dft", "energy_above_hull_meV_per_atom": 0, "band_gap_eV": 1.05, "magnetic_order": "none"}, "notes_on_the_results": {"notes": ["The gap with spin–orbit coupling is HSE06's, less the 0.01 eV that the coupling takes from the gap in r²SCAN on this structure."]}, "run_times": {"this_property": ["HSE06 single point with band energies (18 atoms, 40 k-points, bands at 5 k-points): 2.6 min on 32 vCPUs (AMD EPYC).", "r²SCAN+SOC single point with band energies (18 atoms, 20 k-points, with a search for the band edges): 5.9 min on 16 vCPUs (AMD EPYC).", "Together these used 3.0 vCPU-hours.", "Of these, the runs added for a study of the band edges with spin–orbit coupling used 95 vCPU-minutes."]}}